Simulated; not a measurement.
{"formula": "TlI", "space_group": "Pm-3m", "property": "relaxed structure and ground state", "method": {"name": "BEEF-vdW", "program": "VASP 6.6.1", "in_general": "The crystal is relaxed with density functional theory in VASP, a plane-wave PAW code, using BEEF-vdW, a nonlocal van der Waals functional that was trained on molecules, solids and surfaces, with spin. DFT starts from a learned potential's guess (PET-MAD or PET-OMat) where that lies near the starting structure, and from the starting structure too where the guess goes far. A few collinear magnetic orders are tried wherever a moment survives, and the relaxation keeps the starting symmetry unless such an order lowers it. All this is at 0 K, for perfectly ordered crystals, without zero-point energy, spin–orbit coupling or a Hubbard U. VASP gives the energies, forces and stresses, and our own optimiser moves the atoms and the cell, with the stress corrected for the finite cutoff.", "caveats": ["Spin–orbit coupling, which is left out, may narrow this gap. In our tests on 202 insulators with thallium, pooled over methods from PBE and r²SCAN to hybrids and G₀W₀, it took 0.15 eV off the gap in the median, and up to 1.0."]}, "values": {"volume_Å3_per_atom": 41.34, "density_g_per_cm3": 6.65, "formation_energy_eV_per_atom": -0.699, "band_gap_eV": 2.07, "least_direct_gap_eV": 2.31, "magnetic_order": "none"}, "structure": {"cell": {"a": 4.357}, "sites": [["Tl", "1a", 0, 0, 0], ["I", "1b", 0.5, 0.5, 0.5]], "relaxed_in": "BEEF-vdW", "starting_structure": "a calculated one from the Materials Project", "before_relaxation": {"space_group": "Pm-3m", "cell": {"a": 4.238}, "sites": [["Tl", "1a", 0, 0, 0], ["I", "1b", 0.5, 0.5, 0.5]]}}, "notes_on_the_results": {"notes": ["Relaxed TlI: space group Pm-3m, 2 atoms in the primitive cell, 41.34 Å³ per atom, 6.65 g/cm³", "Neighbours: Tl has 8 I at 3.77 Å [TlI₈ cube]. I has 8 Tl at 3.77 Å.", "Formation energy: −0.699 eV per atom, from hcp Tl (space group P6_3/mmc) and solid I₂ (space group Cmce).", "Magnetism: no moments survive from a start with parallel spins.", "Band gap (BEEF-vdW): 2.07 eV, indirect, from a point near k = (0.17, 0.17, 0.17) to R. The least direct gap is 2.31 eV, at X. Spin–orbit coupling, which is left out, may narrow this gap. In our tests on 202 insulators with thallium, pooled over methods from PBE and r²SCAN to hybrids and G₀W₀, it took 0.15 eV off the gap in the median, and up to 1.0. Here k is in the reciprocal axes of the conventional cell."]}, "run_times": {"this_calculation": ["VASP, BEEF-vdW single point (2 atoms, 54 k-points, spin-polarised, light settings): 13 s on 16 vCPUs (Intel Xeon).", "The learned potential PET-OMat, finite-difference Hessian to precondition DFT's relaxation, 2 runs (2 atoms): 7 to 10 s each on 4 vCPUs (AMD EPYC).", "VASP, BEEF-vdW relaxation, 2 runs (2 atoms): 22 s (54 k-points, 2 steps) and 33 s (256 k-points, 3 steps) on 16 vCPUs (AMD EPYC).", "VASP, BEEF-vdW single point with band energies (2 atoms, 108 k-points, bands at 74 k-points): 28 s on 16 vCPUs (AMD EPYC).", "Together these used 27 vCPU-minutes."]}}